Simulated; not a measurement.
{"formula": "(H3O)CdCl3", "space_group": "Pnma", "property": "infrared spectrum", "method": {"name": "r²SCAN+rVV10, from the harmonic vibrations at Γ and the Born charges, with the response to a field in r²SCAN", "program": "dft", "known_error": "In our tests of r²SCAN on 200 measured infrared and Raman lines of 41 crystals, half of the frequencies were within 1.6% and nine in ten within 7%, soft ones worst, but no intensity was compared with a measurement."}, "notes": ["By symmetry, the optical modes are 15Ag + 9B1g + 15B2g + 9B3g, seen in Raman spectra alone; 14B1u + 8B2u + 14B3u, seen in infrared spectra alone; and 9Au, seen in neither.", "Only a few kinds of bond are examined in naming a mode's motion, so it may also stretch others.", "The lines are at their harmonic, transverse frequencies. Stability away from Γ wasn't calculated. Intensities are areas, averaged over directions and for a mole of the formula as it's written. A relative one has the largest as 100, and is null where symmetry forbids the line. Brackets give the direction of the field that is absorbed. Only the main shares of the kinetic energy are given.", "Harmonic stretches of bonds to H lie several per cent above the real ones.", "The remaining notes are on the crystal's structure and ground state.", "The gap in r²SCAN+rVV10 is typically 20 to 30% too narrow, by our tests."], "caution": "Some of these results are doubtful; see the notes after them.", "structure": {"cell": {"a": 8.803, "b": 4.044, "c": 14.829}, "sites": [["Cd", "4c", 0.2025, 0.25, 0.026], ["O", "4c", 0.4505, 0.25, 0.799], ["H", "4c", 0.4374, 0.25, 0.7321], ["H", "8d", 0.0197, 0.0546, 0.6883], ["Cl", "4c", -0.0153, 0.25, 0.9031], ["Cl", "4c", 0.1566, 0.25, 0.4635], ["Cl", "4c", 0.3108, 0.25, 0.1891]], "relaxed_in": "r²SCAN+rVV10", "starting_structure": "a calculated one from the Materials Project"}, "values": {"infrared_active_lines": 36, "strongest_line_cm-1": 2719, "its_intensity_km_per_mol": 3464, "total_intensity_km_per_mol": 10526, "highest_polar_longitudinal_frequency_cm-1": 3222, "lines": [{"frequency_cm-1": 19, "symmetry": "B1u (∥ c)", "relative_intensity": 0, "raman_active": false, "kinetic_energy": "Cd 55%, Cl 41%"}, {"frequency_cm-1": 23, "symmetry": "Au", "relative_intensity": null, "raman_active": false, "kinetic_energy": "Cd 59%, Cl 37%"}, {"frequency_cm-1": 41, "symmetry": "Ag", "relative_intensity": null, "raman_active": true, "kinetic_energy": "Cd 56%, Cl 40%"}, {"frequency_cm-1": 44, "symmetry": "B3u (∥ a)", "relative_intensity": 0, "raman_active": false, "kinetic_energy": "Cd 53%, Cl 44%"}, {"frequency_cm-1": 46, "symmetry": "B2g", "relative_intensity": null, "raman_active": true, "kinetic_energy": "Cd 66%, Cl 33%"}, {"frequency_cm-1": 47, "symmetry": "B1g", "relative_intensity": null, "raman_active": true, "kinetic_energy": "Cd 78%, Cl 20%"}, {"frequency_cm-1": 48, "symmetry": "B3g", "relative_intensity": null, "raman_active": true, "kinetic_energy": "Cd 81%, Cl 19%"}, {"frequency_cm-1": 56, "symmetry": "B3u (∥ a)", "relative_intensity": 0, "raman_active": false, "kinetic_energy": "Cl 80%"}, {"frequency_cm-1": 61, "symmetry": "Ag", "relative_intensity": null, "raman_active": true, "kinetic_energy": "Cl 66%, O 26%"}, {"frequency_cm-1": 62, "symmetry": "B1u (∥ c)", "relative_intensity": 0, "raman_active": false, "kinetic_energy": "Cl 85%"}, {"frequency_cm-1": 63, "symmetry": "B1g", "relative_intensity": null, "raman_active": true, "kinetic_energy": "Cl 67%, O 25%"}, {"frequency_cm-1": 64, "symmetry": "B2u (∥ b)", "relative_intensity": 0, "raman_active": false, "kinetic_energy": "Cl 54%, Cd 31%"}, {"frequency_cm-1": 71, "symmetry": "Au", "relative_intensity": null, "raman_active": false, "kinetic_energy": "Cl 72%, Cd 18%", "motion": "stretches Cd–Cl"}, {"frequency_cm-1": 74, "symmetry": "B2g", "relative_intensity": null, "raman_active": true, "kinetic_energy": "Cl 52%, Cd 27%, O 18%"}, {"frequency_cm-1": 76, "symmetry": "B3g", "relative_intensity": null, "raman_active": true, "kinetic_energy": "Cl 72%, O 23%"}, {"frequency_cm-1": 76, "symmetry": "Ag", "relative_intensity": null, "raman_active": true, "kinetic_energy": "Cd 71%, Cl 19%"}, {"frequency_cm-1": 84, "symmetry": "B2g", "relative_intensity": null, "raman_active": true, "kinetic_energy": "Cl 56%, Cd 39%"}, {"frequency_cm-1": 85, "symmetry": "B2u (∥ b)", "relative_intensity": 0, "raman_active": false, "kinetic_energy": "Cl 88%", "motion": "stretches Cd–Cl"}, {"frequency_cm-1": 88, "symmetry": "B3u (∥ a)", "relative_intensity": 0, "raman_active": false, "kinetic_energy": "Cl 58%, Cd 30%"}, {"frequency_cm-1": 89, "symmetry": "Au", "relative_intensity": null, "raman_active": false, "kinetic_energy": "Cl 81%, O 16%"}, {"frequency_cm-1": 95, "symmetry": "Ag", "relative_intensity": null, "raman_active": true, "kinetic_energy": "Cl 83%"}, {"frequency_cm-1": 98, "symmetry": "B1u (∥ c)", "relative_intensity": 0, "raman_active": false, "kinetic_energy": "Cl 65%, Cd 19%"}, {"frequency_cm-1": 104, "symmetry": "B2g", "relative_intensity": null, "raman_active": true, "kinetic_energy": "Cl 74%, Cd 18%"}, {"frequency_cm-1": 116, "symmetry": "B1g", "relative_intensity": null, "raman_active": true, "kinetic_energy": "Cl 97%", "motion": "stretches Cd–Cl"}, {"frequency_cm-1": 117, "symmetry": "B3g", "relative_intensity": null, "raman_active": true, "kinetic_energy": "Cl 97%", "motion": "stretches Cd–Cl"}, {"frequency_cm-1": 138, "symmetry": "Ag", "relative_intensity": null, "raman_active": true, "kinetic_energy": "Cl 91%", "motion": "stretches Cd–Cl"}, {"frequency_cm-1": 141, "symmetry": "B3u (∥ a)", "relative_intensity": 0, "raman_active": false, "kinetic_energy": "Cl 69%, O 22%"}, {"frequency_cm-1": 149, "symmetry": "B1u (∥ c)", "relative_intensity": 0, "raman_active": false, "kinetic_energy": "Cl 58%, Cd 22%, O 17%", "motion": "stretches Cd–Cl"}, {"frequency_cm-1": 150, "symmetry": "B2g", "relative_intensity": null, "raman_active": true, "kinetic_energy": "Cl 69%, O 26%", "motion": "stretches Cd–Cl"}, {"frequency_cm-1": 156, "symmetry": "B2g", "relative_intensity": null, "raman_active": true, "kinetic_energy": "Cl 64%, O 20%", "motion": "stretches Cd–Cl"}, {"frequency_cm-1": 164, "symmetry": "B3u (∥ a)", "relative_intensity": 2, "raman_active": false, "kinetic_energy": "Cl 50%, O 27%, Cd 18%", "motion": "stretches Cd–Cl"}, {"frequency_cm-1": 167, "symmetry": "Ag", "relative_intensity": null, "raman_active": true, "kinetic_energy": "O 42%, Cl 33%, Cd 19%"}, {"frequency_cm-1": 177, "symmetry": "B1u (∥ c)", "relative_intensity": 0, "raman_active": false, "kinetic_energy": "Cl 67%, Cd 20%", "motion": "stretches Cd–Cl"}, {"frequency_cm-1": 190, "symmetry": "B1u (∥ c)", "relative_intensity": 3, "raman_active": false, "kinetic_energy": "O 56%, Cl 32%", "motion": "shifts H₃O groups"}, {"frequency_cm-1": 194, "symmetry": "B3u (∥ a)", "relative_intensity": 2, "raman_active": false, "kinetic_energy": "Cl 60%, Cd 20%, O 16%", "motion": "stretches Cd–Cl"}, {"frequency_cm-1": 194, "symmetry": "B1u (∥ c)", "relative_intensity": 1, "raman_active": false, "kinetic_energy": "Cl 70%, Cd 24%", "motion": "stretches Cd–Cl"}, {"frequency_cm-1": 199, "symmetry": "Ag", "relative_intensity": null, "raman_active": true, "kinetic_energy": "Cl 65%, Cd 18%", "motion": "stretches Cd–Cl"}, {"frequency_cm-1": 204, "symmetry": "Au", "relative_intensity": null, "raman_active": false, "kinetic_energy": "Cl 67%, Cd 17%", "motion": "stretches Cd–Cl"}, {"frequency_cm-1": 204, "symmetry": "B3g", "relative_intensity": null, "raman_active": true, "kinetic_energy": "Cl 45%, O 37%", "motion": "stretches Cd–Cl"}, {"frequency_cm-1": 205, "symmetry": "B2u (∥ b)", "relative_intensity": 2, "raman_active": false, "kinetic_energy": "Cl 74%, Cd 20%", "motion": "stretches Cd–Cl"}, {"frequency_cm-1": 206, "symmetry": "B2g", "relative_intensity": null, "raman_active": true, "kinetic_energy": "Cl 69%, Cd 18%", "motion": "stretches Cd–Cl"}, {"frequency_cm-1": 207, "symmetry": "B1g", "relative_intensity": null, "raman_active": true, "kinetic_energy": "Cl 55%, O 27%", "motion": "stretches Cd–Cl"}, {"frequency_cm-1": 218, "symmetry": "B2g", "relative_intensity": null, "raman_active": true, "kinetic_energy": "Cl 73%", "motion": "stretches Cd–Cl"}, {"frequency_cm-1": 218, "symmetry": "Au", "relative_intensity": null, "raman_active": false, "kinetic_energy": "O 47%, Cl 39%"}, {"frequency_cm-1": 221, "symmetry": "Ag", "relative_intensity": null, "raman_active": true, "kinetic_energy": "Cl 80%", "motion": "stretches Cd–Cl"}, {"frequency_cm-1": 223, "symmetry": "B2u (∥ b)", "relative_intensity": 5, "raman_active": false, "kinetic_energy": "O 52%, Cl 36%"}, {"frequency_cm-1": 223, "symmetry": "B3u (∥ a)", "relative_intensity": 0, "raman_active": false, "kinetic_energy": "Cl 71%, O 22%"}, {"frequency_cm-1": 226, "symmetry": "B1u (∥ c)", "relative_intensity": 0, "raman_active": false, "kinetic_energy": "Cl 94%", "motion": "stretches Cd–Cl"}, {"frequency_cm-1": 228, "symmetry": "B3g", "relative_intensity": null, "raman_active": true, "kinetic_energy": "Cl 63%, O 23%", "motion": "stretches Cd–Cl"}, {"frequency_cm-1": 231, "symmetry": "B1g", "relative_intensity": null, "raman_active": true, "kinetic_energy": "Cl 57%, O 30%", "motion": "stretches Cd–Cl"}, {"frequency_cm-1": 241, "symmetry": "B3u (∥ a)", "relative_intensity": 0, "raman_active": false, "kinetic_energy": "Cl 74%, Cd 17%", "motion": "stretches Cd–Cl"}, {"frequency_cm-1": 255, "symmetry": "Ag", "relative_intensity": null, "raman_active": true, "kinetic_energy": "Cl 73%, O 23%"}, {"frequency_cm-1": 267, "symmetry": "B2g", "relative_intensity": null, "raman_active": true, "kinetic_energy": "Cl 66%, O 28%"}, {"frequency_cm-1": 277, "symmetry": "Ag", "relative_intensity": null, "raman_active": true, "kinetic_energy": "Cl 48%, O 42%"}, {"frequency_cm-1": 278, "symmetry": "B3u (∥ a)", "relative_intensity": 3, "raman_active": false, "kinetic_energy": "O 45%, Cl 45%"}, {"frequency_cm-1": 304, "symmetry": "B2g", "relative_intensity": null, "raman_active": true, "kinetic_energy": "O 50%, Cl 42%", "motion": "shifts H₃O groups"}, {"frequency_cm-1": 308, "symmetry": "B1u (∥ c)", "relative_intensity": 0, "raman_active": false, "kinetic_energy": "O 52%, Cl 40%", "motion": "shifts H₃O groups"}, {"frequency_cm-1": 388, "symmetry": "Au", "relative_intensity": null, "raman_active": false, "kinetic_energy": "H 96%", "motion": "turns H₃O groups"}, {"frequency_cm-1": 388, "symmetry": "B3g", "relative_intensity": null, "raman_active": true, "kinetic_energy": "H 96%", "motion": "turns H₃O groups"}, {"frequency_cm-1": 392, "symmetry": "B2u (∥ b)", "relative_intensity": 0, "raman_active": false, "kinetic_energy": "H 97%", "motion": "turns H₃O groups"}, {"frequency_cm-1": 392, "symmetry": "B1g", "relative_intensity": null, "raman_active": true, "kinetic_energy": "H 97%", "motion": "turns H₃O groups"}, {"frequency_cm-1": 422, "symmetry": "B1u (∥ c)", "relative_intensity": 0, "raman_active": false, "kinetic_energy": "H 97%", "motion": "turns H₃O groups"}, {"frequency_cm-1": 436, "symmetry": "B2g", "relative_intensity": null, "raman_active": true, "kinetic_energy": "H 95%", "motion": "turns H₃O groups"}, {"frequency_cm-1": 465, "symmetry": "Ag", "relative_intensity": null, "raman_active": true, "kinetic_energy": "H 94%", "motion": "turns H₃O groups"}, {"frequency_cm-1": 469, "symmetry": "B3u (∥ a)", "relative_intensity": 0, "raman_active": false, "kinetic_energy": "H 94%", "motion": "turns H₃O groups"}, {"frequency_cm-1": 485, "symmetry": "B2u (∥ b)", "relative_intensity": 0, "raman_active": false, "kinetic_energy": "H 99%", "motion": "turns H₃O groups"}, {"frequency_cm-1": 486, "symmetry": "B1g", "relative_intensity": null, "raman_active": true, "kinetic_energy": "H 99%", "motion": "turns H₃O groups"}, {"frequency_cm-1": 488, "symmetry": "Au", "relative_intensity": null, "raman_active": false, "kinetic_energy": "H 99%", "motion": "turns H₃O groups"}, {"frequency_cm-1": 488, "symmetry": "B3g", "relative_intensity": null, "raman_active": true, "kinetic_energy": "H 99%", "motion": "turns H₃O groups"}, {"frequency_cm-1": 1230, "symmetry": "Ag", "relative_intensity": null, "raman_active": true, "kinetic_energy": "H 87%", "motion": "bends H₃O groups"}, {"frequency_cm-1": 1231, "symmetry": "B3u (∥ a)", "relative_intensity": 17, "raman_active": false, "kinetic_energy": "H 87%", "motion": "bends H₃O groups"}, {"frequency_cm-1": 1265, "symmetry": "B2g", "relative_intensity": null, "raman_active": true, "kinetic_energy": "H 88%", "motion": "bends H₃O groups"}, {"frequency_cm-1": 1265, "symmetry": "B1u (∥ c)", "relative_intensity": 4, "raman_active": false, "kinetic_energy": "H 88%", "motion": "bends H₃O groups"}, {"frequency_cm-1": 1634, "symmetry": "Au", "relative_intensity": null, "raman_active": false, "kinetic_energy": "H 95%", "motion": "bends H₃O groups"}, {"frequency_cm-1": 1634, "symmetry": "B3g", "relative_intensity": null, "raman_active": true, "kinetic_energy": "H 95%", "motion": "bends H₃O groups"}, {"frequency_cm-1": 1635, "symmetry": "B2u (∥ b)", "relative_intensity": 3, "raman_active": false, "kinetic_energy": "H 95%", "motion": "bends H₃O groups"}, {"frequency_cm-1": 1635, "symmetry": "B1g", "relative_intensity": null, "raman_active": true, "kinetic_energy": "H 95%", "motion": "bends H₃O groups"}, {"frequency_cm-1": 1688, "symmetry": "B1u (∥ c)", "relative_intensity": 2, "raman_active": false, "kinetic_energy": "H 95%", "motion": "bends H₃O groups"}, {"frequency_cm-1": 1689, "symmetry": "B2g", "relative_intensity": null, "raman_active": true, "kinetic_energy": "H 95%", "motion": "bends H₃O groups"}, {"frequency_cm-1": 1691, "symmetry": "Ag", "relative_intensity": null, "raman_active": true, "kinetic_energy": "H 95%", "motion": "bends H₃O groups"}, {"frequency_cm-1": 1692, "symmetry": "B3u (∥ a)", "relative_intensity": 1, "raman_active": false, "kinetic_energy": "H 95%", "motion": "bends H₃O groups"}, {"frequency_cm-1": 2719, "symmetry": "B2u (∥ b)", "relative_intensity": 100, "raman_active": false, "kinetic_energy": "H 92%", "motion": "stretches O–H antisymmetrically"}, {"frequency_cm-1": 2719, "symmetry": "B1g", "relative_intensity": null, "raman_active": true, "kinetic_energy": "H 92%", "motion": "stretches O–H antisymmetrically"}, {"frequency_cm-1": 2720, "symmetry": "Au", "relative_intensity": null, "raman_active": false, "kinetic_energy": "H 92%", "motion": "stretches O–H antisymmetrically"}, {"frequency_cm-1": 2720, "symmetry": "B3g", "relative_intensity": null, "raman_active": true, "kinetic_energy": "H 92%", "motion": "stretches O–H antisymmetrically"}, {"frequency_cm-1": 2947, "symmetry": "Ag", "relative_intensity": null, "raman_active": true, "kinetic_energy": "H 94%", "motion": "stretches O–H"}, {"frequency_cm-1": 2948, "symmetry": "B3u (∥ a)", "relative_intensity": 59, "raman_active": false, "kinetic_energy": "H 94%", "motion": "stretches O–H"}, {"frequency_cm-1": 2998, "symmetry": "B1u (∥ c)", "relative_intensity": 46, "raman_active": false, "kinetic_energy": "H 94%", "motion": "stretches O–H"}, {"frequency_cm-1": 3025, "symmetry": "B2g", "relative_intensity": null, "raman_active": true, "kinetic_energy": "H 95%", "motion": "stretches O–H"}, {"frequency_cm-1": 3180, "symmetry": "B3u (∥ a)", "relative_intensity": 3, "raman_active": false, "kinetic_energy": "H 96%", "motion": "stretches O–H"}, {"frequency_cm-1": 3181, "symmetry": "B1u (∥ c)", "relative_intensity": 47, "raman_active": false, "kinetic_energy": "H 96%", "motion": "stretches O–H"}, {"frequency_cm-1": 3188, "symmetry": "Ag", "relative_intensity": null, "raman_active": true, "kinetic_energy": "H 96%", "motion": "stretches O–H"}, {"frequency_cm-1": 3223, "symmetry": "B2g", "relative_intensity": null, "raman_active": true, "kinetic_energy": "H 95%", "motion": "stretches O–H"}]}, "ground_state": {"method": "r²SCAN+rVV10", "program": "dft", "energy_above_hull_meV_per_atom": 26, "magnetic_order": "none"}, "notes_on_the_results": {"notes": ["The Born charges, as means over directions and each element's atoms, are 2.30 for Cd, −1.25 for O, 0.81 for H and −1.16 for Cl. A line's dipole needn't follow from the mean Born charges, since their principal values run from 1.86 to 2.70 for Cd, from −1.51 to −0.82 for O, from 0.25 to 1.78 for H and from −1.55 to −0.62 for Cl.", "The lowest vibration at Γ, at 19 cm⁻¹, is too near zero to tell whether the crystal would distort.", "The remaining notes are on the crystal's structure and ground state.", "The crystal's relaxation moved far from the starting structure."]}, "run_times": {"this_property": ["r²SCAN+rVV10 finite-difference Γ-point phonons with their ground state (32 atoms, 20 k-points): 2.7 min on 16 vCPUs (Intel Xeon).", "r²SCAN DFPT permittivity and Born charges with their ground state (32 atoms, 20 k-points, further k-points of its own for the field's response): 21 s on 16 vCPUs (AMD EPYC).", "Together these used 48 vCPU-minutes."]}}